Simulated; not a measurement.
{"formula": "C4H8Cl2N8Zn", "space_group": "P-1", "property": "orbital make-up of the electronic states", "method": {"name": "r²SCAN+rVV10, with Löwdin's projections of the states", "program": "our DFT code", "known_error": "In our tests on 61 crystals, our DFT code and VASP agreed within 0.05 eV on a centre and 1 point on a share nine times in ten, but another choice of orbitals often changes a share by 10 to 60% of itself, and typically moves a centre by 0.1 eV, or by 0.3 for an early metal's d and 0.7 for a metal's p."}, "notes": ["Our DFT code projects the states on free atoms' orbitals, made orthogonal by Löwdin's method, and our own script averages over energy, so counts and shares are approximate.", "A shell's centre is the mean energy of the middle 80% of its filled states, over all its element's atoms, and its marks are the means around their 10% and 90% points. Its count includes its share of the bonds, so a formally empty shell has one too.", "In our tests against measurement (in arXiv:1505.05245 and arXiv:2007.11150), r²SCAN put the d states of Zn and Cd 1.6 to 3.2 eV too high.", "Energies are from the valence-band top, and states are counted down to −12 eV, or −17 for Zn 3d. A shell may have gaps between its marks, so its centre is a mean and needn't be a level. Weight in a distant band can pull a mark far out, and the centre too.", "The shares of the highest filled and the lowest empty state are means over any states that are degenerate with them. Those within 0.3 eV can differ, since a flatter band nearby can outweigh that state.", "The rest of the states lies in shells that aren't named, such as most elements' outer s, or in no orbital, as between the atoms. Most metals' empty p shells aren't projected on, so their neighbours' counts and shares take in part of that weight.", "The remaining notes are on the crystal's structure and ground state.", "In a crystal of molecules, the gap in r²SCAN+rVV10 was typically 35 to 45% narrower than by G₀W₀ in our tests."], "caution": "Some of these results are doubtful; see the notes after them.", "structure": {"cell": {"a": 5.052, "b": 8.684, "c": 12.185, "alpha": 88.68, "beta": 86.1, "gamma": 86.34}, "sites": [["Zn", "2i", 0.0278, 0.2578, 0.266], ["C", "2i", 0.198, 0.7715, 0.0469], ["C", "2i", 0.3095, 0.028, 0.7018], ["C", "2i", 0.3882, 0.8026, 0.3671], ["C", "2i", 0.4841, 0.1756, 0.0898], ["N", "2i", 0.0358, 0.1824, 0.9049], ["N", "2i", 0.1929, 0.9158, 0.7076], ["N", "2i", 0.264, 0.901, 0.4383], ["N", "2i", 0.2936, 0.1998, 0.1482], ["N", "2i", 0.306, 0.8664, 0.9699], ["N", "2i", 0.3132, 0.635, 0.0751], ["N", "2i", 0.317, 0.6581, 0.3652], ["N", "2i", 0.4155, 0.1572, 0.706], ["H", "2i", 0.1256, 0.8619, 0.4946], ["H", "2i", 0.1197, 0.2424, 0.8409], ["H", "2i", 0.1231, 0.0788, 0.9277], ["H", "2i", 0.1779, 0.6202, 0.4211], ["H", "2i", 0.2206, 0.5697, 0.1341], ["H", "2i", 0.2955, 0.0152, 0.4335], ["H", "2i", 0.4446, 0.5793, 0.3262], ["H", "2i", 0.4913, 0.3895, 0.9432], ["Cl", "2i", 0.2044, 0.2932, 0.4291], ["Cl", "2i", 0.1969, 0.5265, 0.7901]], "relaxed_in": "r²SCAN+rVV10", "starting_structure": "a calculated one from the Open Quantum Materials Database"}, "values": {"filled_shells": {"Zn 3d": {"electrons_per_atom": 10.0, "centre_eV": -4.7, "lower_mark_eV": -6.1, "upper_mark_eV": -2.7}, "C 2p": {"electrons_per_atom": 2.0, "centre_eV": -5.44, "lower_mark_eV": -9.7, "upper_mark_eV": -2.9}, "N 2p": {"electrons_per_atom": 4.0, "centre_eV": -4.4, "lower_mark_eV": -9.6, "upper_mark_eV": -0.4}, "H 1s": {"electrons_per_atom": 0.5, "centre_eV": -7.5, "lower_mark_eV": -10.4, "upper_mark_eV": -5.7}, "Cl 3p": {"electrons_per_atom": 5.7, "centre_eV": -1.24, "lower_mark_eV": -3.1, "upper_mark_eV": -0.6}}, "shares_within_0.3_eV_of_the_valence_band_top_percent": {"N 2p": 89, "Cl 3p": 7, "Zn 3d": 2, "C 2p": 1, "the rest": 1}, "shares_within_0.3_eV_of_the_conduction_band_bottom_percent": {"C 2p": 49, "N 2p": 37, "H 1s": 2, "Cl 3p": 1, "the rest": 11}, "shares_of_the_highest_filled_state_percent": {"N 2p": 88, "Cl 3p": 9, "Zn 3d": 1, "C 2p": 1, "the rest": 1}, "shares_of_the_lowest_empty_state_percent": {"C 2p": 48, "N 2p": 36, "H 1s": 4, "Cl 3p": 1, "the rest": 12}}, "ground_state": {"method": "r²SCAN+rVV10", "program": "our DFT code", "energy_above_hull_meV_per_atom": 101, "magnetic_order": "none"}, "notes_on_the_results": {"notes": ["What a shell has below the lowest energy that is counted, as in the 2s bands of N, O and F, is left out, so its count can be short. That limit may run through a band here, so the marks and centres of H 1s may depend on it."]}, "run_times": {"this_property": ["Our DFT code, r²SCAN+rVV10 single point with density of states (46 atoms, 45 k-points, 385-point k-mesh for the density of states): 2.9 min on 16 vCPUs (Intel Xeon)."]}}